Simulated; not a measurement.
{"formula": "Y3HfCo8", "space_group": "R3m", "property": "relaxed structure and formation energy", "method": {"name": "r²SCAN", "program": "dft", "known_error": "On magnetic metals in our tests, it missed measured formation enthalpies by 0.08 eV per atom and volumes by 2% on average. Its competing phases and elements may have used any of our builds. Put on one zero, their energies agreed within 0.13 meV per atom in nine of ten, but about one magnetic run in fifty ended in another state."}, "notes": ["A learned potential took the relaxation's first steps, and DFT finished it. No distortion of lower symmetry was looked for, except any that an order of spins or orbitals brings, so the crystal may be unstable against one.", "The values with spin–orbit coupling rest on a further run, with no atom moved and the spins started along c. All the others leave it out.", "The hull is built from a list of measured and predicted phases of these elements, in the same method. Most of those were relaxed by a learned potential and then loosely by DFT, which in a few left the potential's cell as it was.", "In our tests the cohesive energies of 22 transition metals missed by 0.4 eV per atom on average, and a compound carries its elements' errors in proportion.", "The states at the Fermi level are averaged over about 0.1 eV.", "A label such as Y1 counts that element's sites, in the structure's order.", "The formation energy is relative to hcp Y (ferromagnetic in r²SCAN, unlike the real metal; the moments lower that metal by about 40 meV per Y atom), hcp Hf and ferromagnetic fcc Co (lower in r²SCAN than its usual form).", "Our list of phases has no other structure of this formula, so none was compared.", "r²SCAN puts the magnetic metals Cr, Fe and Co too low in energy beside many of their compounds, so one that has been made can seem unstable, most of all where that element is among its competing phases. In our tests, the formation energies of CoSb, Co₂P, Zr₂Co, HfCo₂, FeGe, FeSi and Cr₃Si lay about 0.1 to 0.2 eV per atom above measured ones, but those of Pt's alloys with Cr or Fe (CrPt₃, FePt, FePt₃ and Fe₃Pt) lay about as far below.", "r²SCAN can give a metal moments that are too large, or that the real one lacks, and can choose the wrong order."], "values": {"formation_energy_eV_per_atom": -0.108, "energy_above_hull_meV_per_atom": 76, "cohesive_energy_eV_per_atom": 4.82, "band_gap_eV": 0.0, "states_at_fermi_level_per_eV_per_atom": 0.73, "unenhanced_sommerfeld_coefficient_mJ_per_K2_per_mol_of_atoms": 1.71, "density_g_per_cm3": 8.47, "volume_Å3_per_atom": 14.97, "magnetic_order": "ferromagnetic", "kind_of_order_is_decided_in_this_method": true, "net_moment_μB_per_formula_unit": 8.19, "formation_energy_with_spin_orbit_eV_per_atom": -0.11, "band_gap_with_spin_orbit_eV": 0.0, "states_at_fermi_level_with_spin_orbit_per_eV_per_atom": 0.7, "dimensions_of_bonding": 3, "is_polar": true, "nearest_neighbours_Å": {"Co–Co": 2.44, "Hf–Co": 2.84, "Y–Co": 2.85}, "neighbours": {"Y1": "12 Co (3 at 2.85, 6 at 2.90 and 3 at 2.97 Å), 1 Y at 3.07 Å and 3 Hf at 3.10 Å", "Y2": "12 Co (3 at 2.95, 3 at 2.96 and 6 at 3.02 Å) and 4 Y at 3.07 Å", "Y3": "12 Co (3 at 2.97, 3 at 2.98 and 6 at 3.01 Å), 1 Hf at 3.05 Å and 3 Y at 3.07 Å", "Hf": "12 Co (3 at 2.84, 6 at 2.91 and 3 at 2.97 Å) and 4 Y (1 at 3.05 and 3 at 3.10 Å)", "Co1": "6 Co (3 at 2.44 and 3 at 2.45 Å), 3 Hf at 2.97 Å and 3 Y at 2.97 Å [icosahedron]", "Co2": "6 Co (3 at 2.54 and 3 at 2.55 Å) and 6 Y (3 at 2.96 and 3 at 2.97 Å) [icosahedron]", "Co3": "6 Co at 2.44 to 2.57 Å, 4 Y (1 at 2.85, 1 at 2.95 and 2 at 3.01 Å) and 2 Hf at 2.91 Å [icosahedron]", "Co4": "6 Co at 2.45 to 2.59 Å, 1 Hf at 2.84 Å and 5 Y (2 at 2.90, 1 at 2.98 and 2 at 3.02 Å) [icosahedron]"}, "lowest_mixture_of_other_formulas": [{"formula": "Y3Co8", "space_group": "Im-3m", "share_of_atoms": 0.733, "formation_energy_eV_per_atom": -0.14, "structure_is_by_analogy": true}, {"formula": "YHf2Co3", "space_group": "P4/mmm", "share_of_atoms": 0.25, "formation_energy_eV_per_atom": -0.317, "structure_is_from": "Alexandria"}, {"formula": "YCo", "space_group": "R-3m", "share_of_atoms": 0.017, "formation_energy_eV_per_atom": -0.116, "structure_is_from": "the Materials Project"}], "energy_above_that_mixture_meV_per_atom": 76}, "structure": {"cell": {"a": 5.068, "c": 24.23}, "sites": [["Y", "3a", 0, 0, 0], ["Y", "3a", 0, 0, 0.1265], ["Y", "3a", 0, 0, 0.498], ["Hf", "3a", 0, 0, 0.624], ["Co", "3a", 0, 0, 0.3115], ["Co", "3a", 0, 0, 0.8115], ["Co", "9b", 0.164, 0.836, 0.8984], ["Co", "9b", 0.1703, 0.8297, 0.3918]], "relaxed_in": "r²SCAN", "before_relaxation": {"source": "a calculated one from the Alexandria database", "space_group": "R3m", "cell": {"a": 5.024, "c": 24.603}, "sites": [["Y", "3a", 0, 0, 0], ["Y", "3a", 0, 0, 0.1254], ["Y", "3a", 0, 0, 0.5001], ["Hf", "3a", 0, 0, 0.6246], ["Co", "3a", 0, 0, 0.3119], ["Co", "3a", 0, 0, 0.8123], ["Co", "9b", 0.1649, 0.8351, 0.8983], ["Co", "9b", 0.1695, 0.8305, 0.3932]]}}, "run_times": {"relaxation_and_ground_state": ["The learned potential PET-OMat, first guess at the structure, which DFT may not use (12 atoms): 11 s on 4 vCPUs (Intel Xeon).", "r²SCAN single point, 2 runs (12 atoms, spin-polarised): 69 s (256 k-points, light settings) and 70 s (64 k-points) on 4 vCPUs.", "r²SCAN relaxation, 6 runs (spin-polarised): from 23 s (12 atoms, 242 k-points, 4 steps) to 88 s (12 atoms, 256 k-points, 11 steps) on 16 vCPUs, summing to 5.2 min.", "r²SCAN single point, 10 runs (12 atoms): from 14 s (256 k-points, light settings) to 1.9 min (256 k-points, spin-polarised, light settings) on 4 vCPUs, summing to 7.7 min.", "r²SCAN single point, 18 runs (spin-polarised): from 19 s (12 atoms, 500 k-points) to 97 s (24 atoms, 256 k-points) on 16 vCPUs, summing to 14 min.", "r²SCAN single point with band energies (12 atoms, 500 k-points, bands at 150 k-points, spin-polarised): 74 s on 16 vCPUs (Intel Xeon).", "r²SCAN single point with density of states (12 atoms, 108 k-points, 864-point k-mesh for the density of states, spin-polarised): 27 s on 16 vCPUs (Intel Xeon).", "r²SCAN+SOC single point with density of states (12 atoms, 108 k-points, 864-point k-mesh for the density of states): 43 s on 16 vCPUs (AMD EPYC).", "Together these used 6.5 vCPU-hours."]}}